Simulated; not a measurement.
{"formula": "C16H20N2O6", "space_group": "P-1", "property": "band gap", "method": {"name": "HSE06, without phonons or spin–orbit coupling, but for the values that name the coupling", "program": "dft", "known_error": "In our tests on crystals of molecules or rare-gas atoms, HSE06's gap was 2 to 4.6 eV narrower than our G₀W₀'s and 3.8 narrower than one measured band gap, though 0.3 above one edge of absorption."}, "notes": ["Coordinates of k are in the reciprocal axes of the conventional cell."], "structure": {"cell": {"a": 7.05, "b": 6.965, "c": 9.106, "alpha": 72.63, "beta": 86.67, "gamma": 65.66}, "sites": [["C", "2i", 0.0186, 0.3545, 0.2642], ["C", "2i", 0.0394, 0.75, 0.427], ["C", "2i", 0.1517, 0.1453, 0.52], ["C", "2i", 0.174, 0.54, 0.6864], ["C", "2i", 0.2078, 0.5887, 0.5296], ["C", "2i", 0.2605, 0.9615, 0.0129], ["C", "2i", 0.2984, 0.7988, 0.9261], ["C", "2i", 0.4165, 0.4677, 0.4768], ["H", "2i", 0.0562, 0.3854, 0.1451], ["H", "2i", 0.0537, 0.7911, 0.3034], ["H", "2i", 0.1737, 0.8626, 0.8369], ["H", "2i", 0.2912, 0.0226, 0.5916], ["H", "2i", 0.2969, 0.4131, 0.772], ["H", "2i", 0.3084, 0.6415, 1.0041], ["H", "2i", 0.3546, 0.9816, 0.2045], ["H", "2i", 0.4054, 0.5029, 0.3516], ["H", "2i", 0.4468, 0.771, 0.8726], ["H", "2i", 0.4664, 0.2893, 0.5289], ["O", "2i", 0.1409, 0.1564, 0.9663], ["O", "2i", 0.3629, 0.1017, 0.3181], ["O", "2i", 0.3748, 0.8699, 0.1465], ["N", "2i", 0.1786, 0.1987, 0.367]], "relaxed_in": "r²SCAN+rVV10", "starting_structure": "a measured one from the Crystallography Open Database"}, "values": {"band_gap_eV": 4.4, "gap_type": "indirect, but nearly direct", "valence_top_at": "zone-boundary point k = (0, 0.5, 0.5)", "conduction_bottom_at": "zone-boundary point k = (0, 0.5, 0)", "least_direct_gap_eV": 4.42, "least_direct_gap_at": "zone-boundary point k = (0, 0.5, 0)", "band_gap_with_spin_orbit_eV": 4.4}, "ground_state": {"method": "r²SCAN+rVV10", "program": "dft", "energy_above_hull_meV_per_atom": 234, "band_gap_eV": 3.5, "magnetic_order": "none"}, "notes_on_the_results": {"notes": ["Spin–orbit coupling doesn't change the gap in r²SCAN on this structure, and so is taken not to change HSE06's."]}, "run_times": {"this_property": ["HSE06 single point with band energies (44 atoms, 18 k-points, bands at 8 k-points): 14 s on 16 vCPUs (AMD EPYC).", "r²SCAN single point, 2 runs (44 atoms): 3 s (24 k-points) and 27 s (120 k-points) on 16 vCPUs.", "r²SCAN single point with band energies, 2 runs (44 atoms, 24 k-points): 10 s (bands at 106 k-points) and 14 s (bands at 53 k-points) on 16 vCPUs.", "r²SCAN+SOC single point with band energies (44 atoms, 24 k-points, with a search for the band edges over many further k-points): 30 s on 16 vCPUs (Intel Xeon).", "Together these used 26 vCPU-minutes.", "Of these, the runs added for a study of the band edges with spin–orbit coupling (methods run: r²SCAN, r²SCAN+SOC) used 22 vCPU-minutes.", "A calculation may also rest on runs that weren't added for it."]}}